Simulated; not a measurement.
{"formula": "MgNi5", "space_group": "Cmmm", "property": "magnetic ground state among collinear orders", "method": {"name": "r²SCAN", "program": "dft", "known_error": "On metals of V to Ni other than oxides and halides in our tests, it told rightly whether a magnet has a net moment or is an antiferromagnet in 82 of 96, made strong magnets' net moments 14% too large on average, and gave moments to 13 of 22 that have no magnetic order. Its competing phases and elements may have used any of our builds. Put on one zero, their energies agreed within 0.13 meV per atom in nine of ten, but about one magnetic run in fifty ended in another state."}, "notes": ["The moments are spins alone, and a site's is that within a sphere whose radius is about 0.4 of its atom's shortest bond.", "A label such as Ni1 counts that element's sites, in the structure's order.", "Moments that are too large can reverse the polarisation's sign, as they do in iron.", "In our tests r²SCAN made most magnetic metals' net moments too large, a few by over half. A weak moment can be several times too large, and even a large one may not be real."], "caution": "Some of these results are doubtful; see the notes after them.", "structure": {"cell": {"a": 3.565, "b": 10.744, "c": 3.55}, "sites": [["Mg", "2a", 0, 0, 0], ["Ni", "2c", 0.5, 0, 0.5], ["Ni", "4i", 0, 0.3274, 0], ["Ni", "4j", 0, 0.173, 0.5]], "relaxed_in": "r²SCAN", "starting_structure": "a calculated one from the Open Quantum Materials Database"}, "values": {"magnetic_order": "ferromagnetic", "kind_of_order_is_decided_in_this_method": true, "net_moment_μB_per_formula_unit": 2.77, "magnetisation_T": 0.47, "site_moments_μB": {"Mg": -0.04, "Ni1": 0.54, "Ni2": 0.69, "Ni3": 0.64}, "spin_polarisation_at_fermi_level_percent": -65, "list_of_orders": [{"order": "parallel spins", "energy_meV_per_magnetic_atom": 0}, {"order": "spins opposed in all of the Ni2–Ni3 pairs at 2.43 Å, all of the Ni3–Ni3 pairs at 2.43 Å and none of the Ni1–Ni1 pairs at 3.55 Å (0.3 to 0.6 μB on Ni)", "energy_meV_per_magnetic_atom": 38}, {"order": "spins opposed in none of the Ni2–Ni3 pairs at 2.43 Å, half of the Ni3–Ni3 pairs at 2.43 Å and none of the Ni1–Ni1 pairs at 3.55 Å (0.3 to 0.6 μB on Ni)", "energy_meV_per_magnetic_atom": 47}]}, "ground_state": {"method": "r²SCAN", "program": "dft", "energy_above_hull_meV_per_atom": 72}, "notes_on_the_results": {"notes": ["By their coarse meshes of k-points, the list's energies can be several meV off.", "The polarisation is averaged over about 0.1 eV, and is negative since it favours the minority spin.", "This is the lowest state found from 27 collinear starts. The list's distances and energies, per Ni, are from rougher runs with fewer k-points, on the structure relaxed from parallel spins. With the two compared states relaxed and with the full k-points, the best other state lies 37 meV per Ni higher. The list leaves out further states, from +48 up."]}}